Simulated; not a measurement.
{"formula": "Sr2Au4SnSb3", "space_group": "P-4m2", "property": "Mössbauer parameters", "of": {"nucleus": "121Sb"}, "method": {"name": "r²SCAN+rVV10", "program": "dft", "known_error": "In our tests its isomer shifts missed 16 measured ones by 0.5 mm/s on average, and its quadrupole couplings missed 83 measured ones of various elements, three of them Sb's, by 10% in the median."}, "notes": ["The parameters are for atoms at rest. Velocities are for the γ ray of 37.13 keV. The coupling is eQVzz, for the ground level's tabulated quadrupole moment Q of −543 mb (Stone, IAEA, INDC(NDS)-0833, 2021). A site's number counts its element's sites in the structure's order.", "The isomer shift is against InSb, from the density at the nucleus by a straight line that is fitted to the measured shifts of 16 sites. In our tests that line put InSb itself at +0.47 mm/s, and not at zero. How well it ranks similar crystals hasn't been tested.", "Spin–orbit coupling is left out, which can move the gradients at and beside Au, Sn and Sb. In our tests it moved some heavy elements' by next to nothing, and Bi's in Bi₂Se₃ by over half."], "caution": "Some of these results are doubtful; see the notes after them.", "values": {"sites": {"Sb1": {"isomer_shift_mm_per_s": -1.79, "quadrupole_coupling_mm_per_s": 7.53, "Vzz_1e21_V_per_m2": -17.2, "asymmetry": 0, "Vzz_axis": "along c"}, "Sb2": {"isomer_shift_mm_per_s": 0.91, "quadrupole_coupling_mm_per_s": -0.45, "Vzz_1e21_V_per_m2": 1.04, "asymmetry": 0.19, "Vzz_axis": "along c (towards a neighbouring Au)"}}, "mean_isomer_shift_mm_per_s": 0.01}, "structure": {"cell": {"a": 4.705, "c": 11.394}, "sites": [["Sr", "2g", 0, 0.5, 0.2361], ["Au", "1a", 0, 0, 0], ["Au", "1b", 0.5, 0.5, 0], ["Au", "2g", 0, 0.5, 0.6366], ["Sn", "1c", 0.5, 0.5, 0.5], ["Sb", "1d", 0, 0, 0.5], ["Sb", "2g", 0, 0.5, 0.8689]], "relaxed_in": "r²SCAN+rVV10", "starting_structure": "a calculated one from the Alexandria database"}, "ground_state": {"method": "r²SCAN+rVV10", "program": "dft", "energy_above_hull_meV_per_atom": 58, "magnetic_order": "none"}, "notes_on_the_results": {"notes": ["At Sb2, a coarser mesh of k-points changes the quadrupole coupling by 0.06 mm/s.", "By Löwdin's projections, Sb1's valence shell holds 1.73 s and 3.49 p electrons, of which the p orbital along the axis of Vzz holds 1.33 electrons, and the two across it 1.08 each on average; Sb2's valence shell holds 1.60 s and 3.80 p electrons, of which the p orbital along the axis of Vzz holds 1.25 electrons, and the two across it 1.27 each on average. These counts move charge from anions to cations, so they compare only between sites with like neighbours, and to about 0.03 electron. In our tests such counts followed large changes of a gradient, but not always those of about 10%. In a few test crystals an s electron was worth about −19 mm/s of shift, and a p electron +1."]}, "run_times": {"this_property": ["r²SCAN+rVV10 single point with electric field gradients, 2 runs (10 atoms): 17 s (726 k-points) and 30 s (1,568 k-points) on 16 vCPUs (AMD EPYC).", "r²SCAN+rVV10 single point (10 atoms, 384 k-points): 55 s on 4 vCPUs (AMD EPYC).", "Together these used 16 vCPU-minutes."]}}